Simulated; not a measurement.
{"formula": "Rb2Cu2TiS4", "space_group": "P4_2/mcm", "property": "point defect", "of": {"defect": "N on S's site"}, "method": {"name": "HSE06 supercell at one k-point, with the atoms held where r²SCAN left them after a search in PBEsol, and corrected for its size", "program": "VASP 6.6.1, with our DFT code for the band gap and the permittivities, and pydefect 0.10.1 for the correction"}, "notes": ["Charges from +3 to −1 were calculated, in a supercell of 72 atoms whose images lie 11.2 Å apart. There, at one mean-value k-point, away from Γ, VASP relaxed 16 defect structures with PBEsol, and then, with r²SCAN, the best at each charge that the defect held. A relaxation stops, often at its first step in the second functional, once it is predicted to gain under 4 meV more in the first or 8 meV in the second, and that gain is counted. One that runs out of steps may have up to 50 meV left. The size correction (after Kumagai and Oba) uses a static permittivity of 7.1 to 8.1 by axis.", "Only the nearest neighbours are listed, so longer bonds may be left out.", "The remaining notes are on the crystal's structure and ground state.", "r²SCAN puts Cu's and Ag's filled d levels too high, so such a compound's gap is typically 0.6 to 1.1 eV too narrow, and can close."], "caution": "Some of these results are doubtful; see the notes after them.", "values": {"host_band_gap_eV": 2.64, "stable_charges": [0, -1], "transition_levels": [{"charges": "0/-1", "above_valence_band_eV": 0.96, "below_conduction_band_eV": 1.68}]}, "structure": {"cell": {"a": 5.591, "c": 13.294}, "sites": [["Rb", "4i", 0.2611, 0.2611, 0], ["Cu", "4e", 0, 0.5, 0.25], ["Ti", "2b", 0, 0, 0.25], ["S", "8o", 0.2387, 0.2387, 0.3454]], "relaxed_in": "r²SCAN", "starting_structure": "a measured one from the Crystallography Open Database"}, "ground_state": {"method": "r²SCAN", "program": "our DFT code", "energy_above_hull_meV_per_atom": 0, "magnetic_order": "none"}, "notes_on_the_results": {"notes": ["VASP then ran HSE06 on four of the defect's structures and on the perfect cell, with the atoms held. Those are the states that were stable in r²SCAN or might become so, and the hybrid hasn't tested any other charge. The valence-band top is the perfect cell's highest level, moved by r²SCAN's step from its k-point to the true top, and the gap of 2.6 eV is HSE06's by our DFT code.", "As the Fermi level rises through the gap, the defect's charge goes from 0 to −1. (0/−1) lies 0.96 eV above the valence-band top and 1.68 eV below the conduction-band bottom. No positive state was found to be stable in the gap (though the crossing (+1/0) lies only 0.24 eV inside the valence band).", "Counting from the valence-band top, the study from r²SCAN's energies, in the same gap, has (+1/0) at 0.36 eV; (0/−1) at 1.23 eV.", "At a charge of −1, it has 1 Ti at 1.80 Å and 2 Cu at 2.02 Å, where S had 1 Ti at 2.27 Å and 2 Cu at 2.35 Å, and lies 0.4 Å off the site. At a charge of 0, with one unpaired electron and 73% of the atoms' spin on one N and two Cu, it has 1 Ti at 1.84 Å and 2 Cu at 1.94 Å, where S had 1 Ti at 2.27 Å and 2 Cu at 2.35 Å, and lies 0.5 Å off the site.", "At a charge of −1, HSE06 leaves a force of 0.9 eV/Å, net of any in the perfect cell, on an atom, so that state might gain up to some tenths of an eV by relaxing.", "HSE06 often makes so wide a gap too narrow, by a few tenths of an eV or, in the widest, by over 2 eV, so levels may lie further from one edge or both than is given, and one just inside the true gap may be missed."], "on_the_method": {"known_error": "Only two deep acceptors' levels were checked, which were 0.06 and 0.13 eV deeper than measured."}}, "run_times": {"this_property": ["Our DFT code, r²SCAN single point (18 atoms, 32 k-points): 9 s on 4 vCPUs (AMD EPYC).", "Our DFT code, HSE06 single point with band energies (18 atoms, 32 k-points, bands at 1 k-point): 68 s on 16 vCPUs (Intel Xeon).", "Our DFT code, r²SCAN single point with band energies (18 atoms, 64 k-points, bands at 4 k-points): 28 s on 4 vCPUs (Intel Xeon).", "Our DFT code, r²SCAN DFPT Γ-point phonons, permittivity and Born charges with their ground state (18 atoms, 32 k-points, further k-points of its own for the field's response): 53 s on 16 vCPUs (Intel Xeon).", "pydefect, finite-size charge corrections, 24 runs: 1 to 4 s each on 4 vCPUs (AMD EPYC), summing to 58 s.", "Its runs, timed or not, include those on the perfect crystal, and the semilocal search for the defect's structures."]}}